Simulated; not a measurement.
{"formula": "Ca3VN3", "space_group": "Cmcm", "property": "point defect", "of": {"defect": "O on N's site", "site": ["N", "8g", 0.1928, 0.6241, 0.25]}, "method": {"name": "r²SCAN supercell at one k-point, searched from several starting structures in PBEsol, relaxed in VASP, given its energies by single points in our DFT code, corrected for its size, and set against HSE06's band edges", "program": "VASP 6.6.1 for the supercells' structures, with our DFT code for their energies, our DFT code for the band edges and the permittivity, and pydefect 0.10.1 for the correction", "known_error": "Twenty donors' levels were 0.15 eV from measured ones on average, but the seven deeper than 0.1 eV were 0.4 off and the worst 1.4; formation energies were 0.5 eV off for Schottky and Frenkel pairs, nearly all in halides, and a like calculation of neutral oxygen vacancies was 0.8 eV off. All those tests but the oxygen vacancies' had VASP's energies for the supercells, and not our DFT code's. The cells weren't relaxed again in our DFT code, which would usually change the energies only slightly. A capture's relaxation and emission peak are more sensitive to that."}, "notes": ["Only the nearest neighbours are listed, so longer bonds may be left out."], "caution": "Some of these results are doubtful; see the notes after them.", "structure": {"cell": {"a": 8.49, "b": 10.329, "c": 5.053}, "sites": [["Ca", "4c", 0, 0.1083, 0.25], ["Ca", "8g", 0.2138, 0.3848, 0.25], ["V", "4c", 0, 0.6973, 0.25], ["N", "4c", 0, 0.8728, 0.25], ["N", "8g", 0.1928, 0.6241, 0.25]], "relaxed_in": "r²SCAN", "starting_structure": "a measured one from the Crystallography Open Database"}, "values": {"host_band_gap_eV": 1.88, "stable_charges": [1, 0], "further_charges_may_be_stable": true, "transition_levels": [{"charges": "+1/0", "above_valence_band_eV": 1.33, "below_conduction_band_eV": 0.55}], "formation_energy_with_fermi_level_at_valence_band_top_eV": {"+1": -0.36, "0": 0.97}, "formation_energy_with_fermi_level_in_mid_gap_eV": 0.58, "growth_for_these_energies": {"favours_the_defect": "most", "chemical_potentials_from_elements_at_0_K_eV": {"O": -6.44, "N": -2.88}, "in_equilibrium_with": ["elemental Ca", "solid V₂N from the Materials Project", "solid CaO from the Materials Project"]}, "unpaired_electrons": {"+1": 0, "0": 1}, "capture_of_a_carrier": {"charge_before": 0, "captures": "hole", "zero_phonon_line_eV": 1.33, "relaxation_energy_eV": 0.5, "mean_phonon_energy_meV": 66, "huang_rhys_factor": 7.6, "classical_barrier_to_nonradiative_capture_eV": 0.34, "emission_peak_if_radiative_eV": 0.83, "emission_width_at_300_K_eV": 0.46}}, "ground_state": {"method": "r²SCAN", "program": "our DFT code", "energy_above_hull_meV_per_atom": 0, "magnetic_order": "none"}, "notes_on_the_results": {"notes": ["Charges from +1 to −1 were calculated, in a supercell of 56 atoms whose images lie 9.9 Å apart. There, at one mean-value k-point, away from Γ, VASP relaxed ten defect structures with PBEsol, and then, with r²SCAN, the best at each charge that the defect held. A relaxation stops, often at its first step in the second functional, once it is predicted to gain under 4 meV more in the first or 8 meV in the second, and that gain is counted. One that runs out of steps may have up to 50 meV left. The size correction (after Kumagai and Oba) uses a static permittivity of 14 to 20 by axis. Of two sites it is on the one that is lowest at a charge of +1, by 0.27 eV in PBEsol. Its other charges were started only there, and on another site its levels may differ.", "Aligned by the mean electrostatic potential, HSE06's valence-band top lies 0.51 eV below r²SCAN's, and its conduction-band bottom 0.31 eV above r²SCAN's, whose gap is 1.06 eV with the supercell's settings. Unless it is said below, a deep level stays put while those edges move, so its depth changes by that edge's shift.", "The formation energies and levels are from single points in our DFT code with r²SCAN, at the same k-point, on the structures that VASP relaxed: the perfect cell's and the defect's at charges of +1, 0 and −1, and also as the trapped electron distorts it. The elements' energies are our DFT code's too, as the chemical potentials are. The structures, the spins, the orbitals that decide which states count and the relaxation that follows a capture are VASP's. So are r²SCAN's own gap and band edges above.", "At a charge of +1, it has 1 V at 1.84 Å, where N had 1 V at 1.80 Å. At a charge of 0, with one unpaired electron and 78% of the atoms' spin on one V, it has 1 V at 1.98 Å and 1 Ca at 2.40 Å, where N had 1 V at 1.80 Å and 1 Ca at 2.48 Å.", "At a charge of 0 the defect can capture a hole from the valence-band top, which frees 1.33 eV. The atoms then move, by 1.2 amu^½ Å in mass-weighted distance, and give 0.50 eV to phonons, so the emission peaks at 0.83 eV. Of that relaxation, 0.17 eV is the correction for the cell's size, mostly for the ions' polarisation beyond it. The motion and its forces are only those within the cell. By the forces that set off that motion, the phonons' mean energy is 66 meV, and so the Huang–Rhys factor is 7.6. That makes the band 0.43 eV wide at half its height in the cold, and 0.46 eV at 300 K. The two states' parabolas cross 0.34 eV up, which is the classical barrier to capture without light. Any error in HSE06's gap passes into these energies. Stiff modes rule the phonons' mean energy, so the Huang–Rhys factor is a lower bound. In our tests in GaN, this method's emission peaks were 0.15 to 0.9 eV too low.", "At a charge of −1 the extra electrons spread widely from each of the search's usual starting structures that settled in PBEsol, whose conduction band lies too low. A DX centre isn't ruled out.", "These numbers aren't settled, and are only for information. With the Fermi level at the valence-band top, the formation energy came out at 3.79 eV at a charge of −1.", "N₂ and O₂ are taken as no richer than at 1000 K and 1 bar, and all else is at 0 K. With the Fermi level less than 0.36 eV above the valence-band top its energy is below zero, so it would form until it had pushed the Fermi level back.", "The remaining notes are on the crystal's structure and ground state.", "At its size, the gap in r²SCAN is typically 20 to 40% too narrow, by our tests, and can be under half the real one."]}, "run_times": {"this_property": ["Our DFT code, r²SCAN single point, 6 runs: from 7 s (14 atoms, 48 k-points) to 95 s (56 atoms, 1 k-point, spin-polarised) on 4 vCPUs, summing to 4.5 min.", "Our DFT code, HSE06 single point with band energies (14 atoms, 64 k-points, bands at 2 k-points): 77 s on 16 vCPUs (AMD EPYC).", "Our DFT code, r²SCAN single point with band energies, 2 runs (14 atoms, 90 k-points): 14 s (bands at 4 k-points) and 29 s (bands at 14 k-points) on 4 vCPUs.", "Our DFT code, r²SCAN DFPT Γ-point phonons, permittivity and Born charges with their ground state (14 atoms, 90 k-points, 432-point k-mesh for the density and further k-points of its own for the field's response): 1.8 min on 16 vCPUs (AMD EPYC).", "pydefect, finite-size charge corrections, 22 runs: 2 to 4 s each on 4 vCPUs, summing to 59 s.", "Its runs, timed or not, include those on the perfect crystal, and any on an element, but not those behind its hull of competing phases."]}}